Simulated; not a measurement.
{"subject": "Segregation of Mo in place of Si to the Σ5 (310)[001] symmetric tilt boundary of NiSi2 (fluorite)", "series": ["Guests in place of Si at the Σ5 (310)[001] symmetric tilt boundary of NiSi2 (fluorite), in which the guest changes", "Mo in place of Si at the grain boundaries of NiSi2 (fluorite), in which the boundary changes"], "method": "Plane-wave PAW r²SCAN, at a cutoff of 480 eV, with no spin–orbit coupling, zero-point energy or entropy. The periodic cell has 168 sites and one guest for every 0.92 nm² of the boundary, 10.1 Å from its images. Its size is fixed, and its second boundary, whose atoms are held, is 12.3 Å away. The learned potential PET-MAD proposed forms at the boundary from 91 starts. r²SCAN relaxed 8 of those forms, mostly the likeliest to be lowest. The perfect crystal, in a cell of 96 sites, was searched likewise. Throughout, the perfect crystal included, the guest replaces one Si atom. It may prefer another sort of site, which isn't compared here. A guest beside a vacancy wasn't tried, and a large one may lie lower there. Relaxations ran to 0.015 eV/Å, looser than the program's default, on 4 k-points with a Gaussian smearing of 0.25 eV. Each energy is a single point on 28 k-points, at a smearing of 0.15 eV, with a search for lower electronic states, extrapolated to no smearing. In those the program solves a few k-points and interpolates to the rest, which isn't its default, and the search's trials take a coarser mesh. The other cells' meshes are about as dense. The other methods are such single points on r²SCAN's lowest structures, scaled to their own volume of NiSi2: PBEsol (360 eV, lengths × 1.0007) and RPBE (360 eV, lengths × 1.0174). Neighbours are an element's atoms up to 1.25 times as far as its nearest. A segregation energy is a form's energy less that of the guest's lowest form in the perfect crystal, so a negative one means that the boundary binds it. Whether the guest would dissolve or precipitate isn't tested.", "known_errors": "In our tests on 6 cases in conducting compounds, twice the area moved the lowest segregation energy by 0.03 eV on average (3% of the mean size, and at most 0.05 eV), and the change in the work of separation by 0.02 eV on average (2% of the mean size, and at most 0.03 eV). Harder searches on other potentials found a form over 0.05 eV lower, in the bulk or at the boundary, in 1 of 20 random cases, and on the faces in 1 of 20. The wider cells were of NiAl, RuAl and TiN, the searches were in those, ZrN and TaN, and neither had a silicide or an antisite. ", "lab_check": "Too few measurements could be compared to pass or fail our segregation energies in conducting compounds. Against the only one, a loosely measured free energy in NiAl, r²SCAN bound the guest too strongly, by 438% of the measured size.", "clean_boundary": {"method": "r²SCAN", "crystal": "fluorite", "sigma": 5, "disorientation_deg": 36.87, "energy_J_m2": 0.841, "excess_volume_A": 0.36, "roomiest_hole_radius_A": 2.58, "roomiest_hole_radius_in_the_bulk_A": 2.33, "repeat_in_coincidence_cells": 1, "found_by": "A search of 4,698 trials on interatomic potentials, ranked by the learned PET-MAD, varied the grains' slide, the boundary's number of atoms and its repeat, at the crystal's composition. r²SCAN relaxed the lowest candidates, and this is the lowest of those that ended soundly, or the simplest that ties with it."}, "in_the_perfect_crystal": [{"form": "off its site, with one Si site left empty 2.4 Å away", "r²SCAN": {"site_without_the_guest": {"neighbours": "4 Ni at a mean 2.33 Å and 6 Si at a mean 2.69 Å", "Voronoi_volume_A3": 14.0}, "guest_off_that_site_A": 2.42, "guest_to_neighbours_A": {"Si": [2.39, 2.45, 2.46, 2.46, 2.47, 2.47, 2.47], "Ni": [2.74, 2.74, 2.74, 2.84, 2.84, 2.84]}, "guest_Voronoi_volume_A3": 12.3, "largest_move_of_the_host_A": 0.15, "guest_Bader_charge_e": 0.17}}], "at_the_boundary": [{"form": "off its site, 0.9 Å from the plane, with one Si site left empty 2.5 Å away", "such_places_per_nm2": 2.18, "r²SCAN": {"site_without_the_guest": {"neighbours": "3 Ni at a mean 2.27 Å and 6 Si at a mean 2.63 Å", "Voronoi_volume_A3": 14.0}, "guest_off_that_site_A": 2.53, "guest_to_neighbours_A": {"Si": [2.43, 2.45, 2.48, 2.5, 2.52, 2.59, 2.62], "Ni": [2.7, 2.73, 2.86, 2.86, 2.92, 2.98]}, "guest_Voronoi_volume_A3": 13.0, "largest_move_of_the_host_A": 0.31, "guest_Bader_charge_e": 0.39, "segregation_energy_eV": -0.53}}, {"form": "off its site, 1.0 Å from the plane, with one Si site left empty 2.8 Å away", "such_places_per_nm2": 2.18, "r²SCAN": {"site_without_the_guest": {"neighbours": "4 Ni at a mean 2.42 Å and 4 Si at a mean 2.54 Å", "Voronoi_volume_A3": 14.0}, "guest_off_that_site_A": 2.75, "guest_to_neighbours_A": {"Si": [2.46, 2.47, 2.48, 2.48, 2.5, 2.52, 2.55], "Ni": [2.77, 2.78, 2.8, 2.85, 2.89, 3.1]}, "guest_Voronoi_volume_A3": 12.8, "largest_move_of_the_host_A": 0.32, "guest_Bader_charge_e": 0.34, "segregation_energy_eV": -0.21}}, {"form": "off its site, on the plane, with one Si site left empty 2.6 Å away", "such_places_per_nm2": 2.18, "r²SCAN": {"site_without_the_guest": {"neighbours": "3 Ni at a mean 2.33 Å and 6 Si at a mean 2.64 Å", "Voronoi_volume_A3": 14.8}, "guest_off_that_site_A": 2.59, "guest_to_neighbours_A": {"Si": [2.39, 2.45, 2.51, 2.55, 2.56, 2.56, 2.7], "Ni": [2.68, 2.72, 2.82, 2.96]}, "guest_Voronoi_volume_A3": 13.4, "largest_move_of_the_host_A": 1.03, "guest_Bader_charge_e": 0.32, "segregation_energy_eV": -0.04}}, {"form": "off its site, 1.0 Å from the plane, with one Si site (the roomiest) left empty 2.3 Å away", "such_places_per_nm2": 2.18, "r²SCAN": {"site_without_the_guest": {"neighbours": "1 Ni at a mean 2.19 Å and 4 Si at a mean 2.41 Å", "Voronoi_volume_A3": 16.1}, "guest_off_that_site_A": 2.33, "guest_to_neighbours_A": {"Si": [2.44, 2.47, 2.47, 2.5, 2.5, 2.52, 2.78], "Ni": [2.74, 2.76, 2.79, 2.87, 2.95, 3.01]}, "guest_Voronoi_volume_A3": 13.3, "largest_move_of_the_host_A": 0.38, "guest_Bader_charge_e": 0.34, "segregation_energy_eV": -0.01}}, {"form": "off its site, 0.8 Å from the plane, with one Si site left empty 2.5 Å away", "such_places_per_nm2": 2.18, "r²SCAN": {"site_without_the_guest": {"neighbours": "4 Ni at a mean 2.42 Å and 6 Si at a mean 2.81 Å", "Voronoi_volume_A3": 16.0}, "guest_off_that_site_A": 2.55, "guest_to_neighbours_A": {"Si": [2.44, 2.46, 2.48, 2.54, 2.54, 2.57, 2.63], "Ni": [2.68, 2.76, 2.9, 2.94, 2.99, 3.09]}, "guest_Voronoi_volume_A3": 14.0, "largest_move_of_the_host_A": 0.45, "guest_Bader_charge_e": 0.41, "segregation_energy_eV": 0.1}}, {"form": "off its site, 0.9 Å from the plane, with one Si site left empty 2.4 Å away", "such_places_per_nm2": 2.18, "r²SCAN": {"site_without_the_guest": {"neighbours": "4 Ni at a mean 2.40 Å and 6 Si at a mean 2.82 Å", "Voronoi_volume_A3": 15.8}, "guest_off_that_site_A": 2.4, "guest_to_neighbours_A": {"Si": [2.43, 2.46, 2.49, 2.53, 2.54, 2.59, 2.71], "Ni": [2.71, 2.83, 2.88, 2.89, 2.94, 3.06]}, "guest_Voronoi_volume_A3": 14.1, "largest_move_of_the_host_A": 0.31, "guest_Bader_charge_e": 0.41, "segregation_energy_eV": 0.15}}, {"form": "off its site, 2.4 Å from the plane, with one Si site (the tightest) left empty 2.5 Å away", "such_places_per_nm2": 2.18, "r²SCAN": {"site_without_the_guest": {"neighbours": "4 Ni at a mean 2.30 Å and 6 Si at a mean 2.69 Å", "Voronoi_volume_A3": 13.7}, "guest_off_that_site_A": 2.51, "guest_to_neighbours_A": {"Si": [2.37, 2.42, 2.48, 2.53, 2.54, 2.55, 2.59, 2.72], "Ni": [2.72, 2.73, 2.75, 2.85, 2.98]}, "guest_Voronoi_volume_A3": 12.6, "largest_move_of_the_host_A": 0.95, "guest_Bader_charge_e": 0.26, "segregation_energy_eV": 1.42}}], "lowest_form": {"segregation_energy_eV": {"r²SCAN": -0.53, "PBEsol": -0.61, "RPBE": -0.62}, "agreement": "The methods agree on the sign. In r²SCAN, PBEsol and RPBE the boundary binds the guest. They span 0.09 eV, or 15% of the largest."}, "cohesion": {"method": "The cell is parted at the weakest cut that was found for the clean boundary (others may be as weak) by 13 Å of vacuum, with a dipole correction, and relaxed. The change in the work of separation is the guest's energy on the faces less that in its lowest form at the boundary (Rice and Wang's measure), so a positive one strengthens it and a negative one embrittles it. This is ideal brittle parting, with no plasticity, and it matters only as far as the guest gathers there. r²SCAN relaxed 4 of the potential's forms on the faces.", "lab_check": "Too few measurements could be compared to pass or fail our changes to cohesion in conducting compounds. r²SCAN had the right sign for 0 of 2 guests that mechanical tests find to strengthen NiAl's boundaries, or for 2 of 2 with the guest left where the cut finds it. No other compound was checked.", "doubts": ["Some of these results are doubtful; see the notes after them."], "with_the_guest_in_its_lowest_form_on_or_just_under_either_face": {"form": "2.2 Å beneath the outermost plane of a face that ends in Si, with one Si site left empty 2.3 Å away", "r²SCAN": {"site_without_the_guest": {"neighbours": "2 Ni at a mean 2.31 Å and 4 Si at a mean 2.49 Å"}, "guest_off_that_site_A": 2.31, "guest_to_neighbours_A": {"Si": [2.51, 2.51, 2.51, 2.58, 2.58, 2.62, 2.63, 2.68], "Ni": [2.77, 2.77, 2.78, 2.8, 2.88]}, "guest_Voronoi_volume_A3": 13.6, "largest_move_of_the_host_A": 2.19, "guest_Bader_charge_e": 0.34, "change_in_work_function_eV": 0.1}, "at_this_coverage": {"r²SCAN": {"J_m2": 0.1, "percent_of_the_clean_work": 4.2}}}, "with_the_guest_left_where_that_cut_finds_it": "That cut misses the guest, which stays 2.2 Å under a face.", "notes_on_the_results": {"doubts": ["A form that counts on the faces moves three or more of the host's atoms by over 0.6 Å in this narrow cell, so its energy may depend on the coverage. ", "So its faces are metastable, and the value of a guest that disturbs them is unsure by up to about 0.9 eV."]}}, "structure": {"about": "The lowest form at the boundary, relaxed in r²SCAN, in Å, from the guest outwards. The boundary is normal to z.", "cell": [[5.386, 8.516, 0.0], [-5.386, 8.516, 0.0], [0.0, 0.0, 24.56]], "atoms": "Mo 0.00 0.00 0.00; Si -1.55 0.13 -1.88; Si -0.07 2.20 -1.09; Si 1.45 0.82 1.83; Si 1.63 0.43 -1.85; Si -1.52 0.94 1.78; Si -1.42 -1.82 1.17; Si 1.38 -2.07 -0.81; Ni -1.19 -2.19 -1.04; Ni 2.72 -0.24 0.11; Ni -2.85 -0.32 0.07; Ni -0.09 -0.80 2.75; Ni -0.03 2.72 1.04; Ni 0.21 -1.20 -2.72; Si 1.47 2.92 -2.76; Si -1.43 3.00 -2.78; Si -1.44 -4.14 0.22; Si -3.97 0.37 -1.86; Si 4.06 0.11 -1.75; Si 4.00 0.87 1.78; Si 1.45 -4.21 0.30; Si 3.97 -1.77 1.16; Si 1.49 4.25 0.27; Si -4.07 0.89 1.74; Si 1.27 3.36 2.81; Si 1.28 -2.51 3.60; Si 1.29 0.00 4.40; Si -1.36 3.39 2.79; Si -1.20 -0.45 -4.42; Ni -2.62 1.20 -3.61; Si -4.08 -1.79 1.25; Si -1.26 -2.96 -3.34; Si -1.48 4.39 0.19; Si -1.40 0.02 4.42; Si -1.36 -2.51 3.67; Si 1.46 -0.44 -4.43; Ni 2.82 1.22 -3.62; Ni 2.66 1.70 3.62; Si 1.43 -2.98 -3.50; Ni -2.75 1.70 3.61; Ni 2.69 -3.45 2.11; Ni -2.76 -3.43 2.13; Ni 2.58 -3.96 -1.78; Ni -2.75 -3.94 -1.77; Si -1.25 2.07 -5.26; Ni 0.06 3.79 -4.41; Si 1.43 2.08 -5.26; Ni -0.03 -5.81 1.08; Si 1.28 -5.07 2.82; Si 3.99 0.02 4.43; Si -1.37 -5.11 2.80; Si -3.93 -0.46 -4.49; Si -4.07 0.02 4.44; Si 1.31 2.57 5.31; Si -1.43 2.58 5.31; Si 4.16 -0.44 -4.47; Ni -0.05 0.88 6.10; Ni 0.10 0.40 -6.15; Ni -0.07 -4.23 4.53; Ni 2.65 -1.65 5.36; Ni -2.54 -2.17 -5.23; Ni -0.06 4.27 4.54; Ni -2.72 -1.66 5.37; Si -1.34 -5.52 -2.73; Ni 2.80 -2.16 -5.23; Si 1.39 -5.61 -2.71; Ni 0.06 -4.70 -4.39; Ni -1.22 6.36 -1.06; Si 1.23 6.36 -1.09; Si -1.30 5.51 -3.37; Si -0.09 -6.53 -0.97; Si 1.45 5.48 -3.57; Si -3.97 2.11 -5.26; Si 1.29 -3.35 6.17; Si 1.28 5.97 3.74; Si -1.39 6.00 3.68; Si 1.29 -0.79 7.01; Si -1.37 -0.79 7.02; Si -1.25 -1.29 -6.97; Si -1.39 -3.37 6.22; Si 1.47 -1.29 -6.96; Si -1.24 -3.85 -6.07; Si 1.44 -3.84 -6.05; Si -1.26 4.68 -6.05; Si 1.45 4.67 -6.06; Ni 0.15 7.24 -2.87; Ni -2.61 2.96 -6.91; Ni 2.78 2.95 -6.91; Si -1.25 1.27 -7.84; Si 1.30 -5.92 5.31; Si 1.45 1.26 -7.84; Si -3.90 -1.28 -6.95; Si -1.42 -5.92 5.32; Si -1.42 1.75 7.79; Si 1.27 1.74 7.82; Si 4.01 -0.79 7.01; Si -4.09 -0.78 7.01; Si 1.29 5.15 6.21; Ni -0.02 7.68 2.79; Si -1.40 5.15 6.20; Si 4.12 -1.28 -6.96; Ni 2.61 3.46 7.03; Ni -0.01 -2.49 7.87; Ni 0.12 -2.99 -7.75; Ni -2.78 3.47 7.02; Si -1.23 -6.42 -5.27; Si -3.93 1.27 -7.86; Si 3.97 1.74 7.79; Si 4.13 1.27 -7.86; Si -4.11 1.74 7.82; Ni 2.64 0.09 8.66; Ni -2.59 -0.40 -8.67; Ni -2.75 0.09 8.66; Ni 2.79 -0.40 -8.67; Si -1.22 3.83 -8.54; Si 1.42 3.81 -8.59; Ni 0.12 5.54 -7.73; Ni 0.10 2.11 -9.52; Si -1.39 -4.19 8.70; Ni -0.13 2.55 9.41; Si -1.23 -2.10 -9.46; Ni -0.05 -7.64 6.09; Si -1.37 -1.59 9.56; Si 1.41 -1.69 9.54; Si -1.40 4.33 8.69; Si 1.43 -2.11 -9.49; Si -1.22 -4.69 -8.55; Si 1.43 -4.71 -8.59; Ni -0.02 6.03 7.87; Si 1.33 -4.22 8.90; Si 1.33 4.29 8.90; Ni 0.10 -8.09 -6.18; Si -3.97 -1.69 9.54; Si -3.96 -2.11 -9.48; Si 4.02 -1.59 9.56; Si -1.45 0.91 10.42; Si -1.27 0.38 -10.55; Si 1.49 0.39 -10.54; Si 1.43 1.17 10.50; Ni -0.13 -5.96 9.41; Ni -2.59 -3.81 -10.15; Si 3.93 0.91 10.42; Ni 2.80 -3.81 -10.15; Si -3.90 0.39 -10.54; Si -3.96 1.17 10.50; Ni -2.54 -3.26 10.51; Si 0.15 -0.67 11.29; Ni 0.09 -1.45 -11.23; Si 4.11 0.38 -10.54; Ni 2.85 -3.26 10.51; Ni 0.11 -6.40 -9.53; Si -1.22 6.41 -9.46; Si -1.28 3.05 -11.03; Si 1.45 3.03 -11.15; Si -1.23 3.41 11.18; Ni 1.26 3.43 11.20; Si -1.23 -5.10 11.18; Ni 1.26 -5.08 11.20; Si -1.28 -5.46 -11.04; Si -1.41 -2.99 -12.02; Si 1.46 -5.48 -11.15; Ni -2.53 1.56 -12.20; Si 1.51 -3.13 -12.08; Ni 2.85 1.56 -12.20; Ni 0.09 7.06 -11.23; Si -1.41 5.52 -12.02; Si 1.51 5.39 -12.08; Si 0.15 7.85 11.29"}, "run_times": ["relaxations with the learned potential PET-MAD, which propose the guest's sites, 3 runs (96 to 168 atoms): 45 to 561 s each on 16 vCPUs (Intel Xeon).", "r²SCAN relaxation, 15 runs (96 to 168 atoms): 52 to 979 s each on 8 vCPUs (AMD EPYC, AMD EPYC 9755, Intel Xeon, Intel Xeon 6975P-C).", "r²SCAN single point, with a search for lower electronic states, in the DFT code, 2 runs (96 atoms): 416 to 551 s each on 8 vCPUs (AMD EPYC, AMD EPYC 9755).", "PBEsol stresses of the perfect crystal, for its lattice, in the DFT code (3 atoms): 6 s on 16 vCPUs (AMD EPYC).", "PBEsol single point, with a search for lower electronic states, in the DFT code, 2 runs (96 atoms): 155 to 205 s each on 8 vCPUs (AMD EPYC, AMD EPYC 9755).", "RPBE stresses of the perfect crystal, for its lattice, in the DFT code (3 atoms): 6 s on 16 vCPUs (AMD EPYC).", "RPBE single point, with a search for lower electronic states, in the DFT code, 2 runs (96 atoms): 210 to 277 s each on 8 vCPUs (AMD EPYC, AMD EPYC 9755).", "r²SCAN single point, with a search for lower electronic states, in the DFT code, 10 runs (168 atoms): 34 to 65 s each on one H100.", "PBEsol single point, with a search for lower electronic states, in the DFT code, 3 runs (168 atoms): 26 to 28 s each on one H100.", "PBEsol single point, with a search for lower electronic states, in the DFT code, 2 runs (168 atoms): 21 to 25 s each on one H200.", "RPBE single point, with a search for lower electronic states, in the DFT code, 3 runs (168 atoms): 23 to 41 s each on one H100.", "RPBE single point, with a search for lower electronic states, in the DFT code, 2 runs (168 atoms): 23 s each on one H200.", "r²SCAN relaxation (168 atoms): 20 s on one H200.", "r²SCAN relaxation, 8 runs (168 atoms): 17 to 24 s each on one H100.", "r²SCAN single point, with a search for lower electronic states, in the DFT code (168 atoms): 51 s on one H200."]}